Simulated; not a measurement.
{"formula": "ZnGa2Se2S2", "space_group": "P1", "property": "piezoelectric response", "method": {"name": "r²SCAN, from the Berry phases and stresses of strained cells, the Born charges and the vibrations at Γ, at 0 K", "program": "dft", "known_error": "In our tests of r²SCAN on three crystals like wurtzite, d₃₃ was 2 to 20% from the measured one, and a soft crystal's coefficients, or those whose electrons' and atoms' parts largely cancel, can be much further off."}, "notes": ["The coefficients are the independent ones of one domain, in Voigt's notation, with x along a and y in the plane of a and b. e is for a held strain, and d for a free crystal. Both change sign in the inverted crystal.", "The remaining notes are on the crystal's structure and ground state.", "The gap in r²SCAN is typically 20 to 30% too narrow, by our tests."], "caution": "Some of these results are doubtful; see the notes after them.", "values": {"largest_longitudinal_e_C_per_m2": 0.13, "largest_longitudinal_d_pC_per_N": 1.6, "largest_shear_d_pC_per_N": 3.0, "size_of_hydrostatic_d_pC_per_N": 0.4, "largest_longitudinal_g_mV_m_per_N": 20.0, "largest_thickness_coupling_k2_percent": 0.2, "largest_shear_thickness_coupling_k2_percent": 0.4, "largest_clamped_film_e31f_C_per_m2": 0.11, "largest_harvesting_figure_GPa": 0.14, "e_C_per_m2": {"e11": 0.04, "e12": 0.01, "e13": 0.02, "e14": -0.07, "e15": 0.02, "e16": -0.01, "e21": -0.01, "e22": 0.01, "e23": 0.0, "e24": -0.02, "e25": -0.08, "e26": 0.02, "e31": 0.0, "e32": -0.01, "e33": 0.0, "e34": 0.01, "e35": 0.03, "e36": -0.11}, "d_pC_per_N": {"d11": 0.7, "d12": -0.2, "d13": -0.1, "d14": -1.7, "d15": 0.5, "d16": -0.2, "d21": -0.3, "d22": 0.2, "d23": 0.0, "d24": -0.5, "d25": -1.9, "d26": 0.4, "d31": 0.0, "d32": 0.0, "d33": 0.0, "d34": 0.4, "d35": 0.8, "d36": -2.7}}, "structure": {"cell": {"a": 5.427, "b": 5.458, "c": 6.532, "alpha": 113.81, "beta": 114.32, "gamma": 90.05}, "sites": [["Zn", "1a", 0, 0, 0], ["Ga", "1a", 0.2604, 0.7597, 0.4988], ["Ga", "1a", 0.4989, 0.518, 0.9976], ["Se", "1a", 0.1065, 0.1421, 0.7287], ["Se", "1a", 0.8692, 0.3859, 0.269], ["S", "1a", 0.3841, 0.8827, 0.2522], ["S", "1a", 0.6221, 0.63, 0.745]], "relaxed_in": "r²SCAN", "starting_structure": "a calculated one from the Open Quantum Materials Database"}, "ground_state": {"method": "r²SCAN", "program": "dft", "energy_above_hull_meV_per_atom": 5, "magnetic_order": "none"}, "notes_on_the_results": {"notes": ["Elastic constants, with the atoms free and no field: C₁₁ = 69.2, C₁₂ = 33.1, C₁₃ = 37.3, C₂₂ = 70.9, C₂₃ = 37.6, C₃₃ = 76.5, C₄₄ = 42.3, C₅₅ = 41.3 and C₆₆ = 40.2 GPa, among others.", "The longitudinal e is largest in size along (x, y, z) = (−0.53, −0.59, 0.60), at −0.13 C/m². Of that, +0.65 comes from the electrons with the atoms held, and −0.78 from the atoms' shifts.", "A plate's most nearly longitudinal thickness vibration has a coupling k² of up to 0.2%, with the plate's normal along (x, y, z) = (0.75, −0.43, 0.51). Along it, the static permittivity with the cell held is 9.1, and the stiffness against stretching is 101 GPa. A shear thickness vibration's k² is up to 0.4%, with the normal along (x, y, z) = (0.10, −0.68, 0.73). Its motion is along (x, y, z) = (0.99, 0.09, −0.08), with an e of 0.12 C/m² in size and a stiffness at zero field of 40.1 GPa. The static permittivity along that normal is 9.1.", "In a film that its substrate holds in the plane, the transverse coefficient e₃₁,f, which is the charge on its faces for a stretch in the plane, is up to 0.11 C/m² in size, with the film's normal along (x, y, z) = (0.07, 0.07, 1.00). With that normal, e₃₁,f is −0.11 C/m² for a stretch along (x, y, z) = (0.69, 0.72, −0.10), against +0.11 for one across that. Of the −0.11, +0.57 comes from the electrons with the atoms held, and −0.68 from the atoms' shifts. The harvesting figure e₃₁,f²/ε is up to 0.14 GPa, with the normal along (x, y, z) = (0.06, 0.06, 1.00), where the film's relative permittivity is 9.6.", "In size, the largest longitudinal d is 1.6 pC/N, along (x, y, z) = (0.72, −0.45, 0.52). The largest voltage coefficient g of a plate with electrodes on its faces, which is d over the free crystal's permittivity, both along its normal, is 20.0 mV m/N, along (x, y, z) = (0.73, −0.45, 0.52). The largest shear coefficient of any cut is 3.0 pC/N in size, with the field along (x, y, z) = (0.11, −0.67, 0.73), and the shear in a plane that contains the field. The hydrostatic coefficient, which is the polarisation that an equal pressure on all sides gives, is 0.4 pC/N in size.", "The electrons' and the atoms' parts largely cancel, so e and the figures that follow from it are rough."]}, "run_times": {"this_property": ["r²SCAN DFPT Γ-point phonons, permittivity and Born charges with their ground state (7 atoms, 100 k-points, further k-points of its own for the field's response): 67 s on 16 vCPUs (AMD EPYC).", "r²SCAN single point with Berry-phase polarisation, 13 runs (7 atoms, 100 k-points): 11 to 23 s each on 4 vCPUs, summing to 3.3 min.", "Together these used 31 vCPU-minutes."]}}